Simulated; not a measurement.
{"formula": "SrFeCmHfO6", "space_group": "F-43m", "property": "altermagnetism and spin splitting", "method": {"name": "r²SCAN+U (U = 2.5 eV on Fe)", "program": "dft", "known_error": "Its classing of a given order agreed with a second analysis for all 137 antiferromagnets in our tests, so it is as sure as the calculated order and structure."}, "notes": ["The values leave out spin–orbit coupling.", "The remaining notes are on the crystal's structure and ground state.", "Nearly all the compounds of Cm from which the hull is built are copies of like elements' compounds, so a missing competing phase is likelier than usual.", "In our tests on oxides, the gap in r²SCAN with a U missed measured ones by 0.5 eV on average, and was about as often too wide as too narrow.", "With spin–orbit coupling a gap in r²SCAN+U is usually too narrow, so it needn't be nearer the real one than the gap without.", "r²SCAN+U can choose the wrong magnetic order, or give one to a crystal that really has none."], "structure": {"cell": {"a": 8.01}, "sites": [["Sr", "4a", 0, 0, 0], ["Fe", "4c", 0.25, 0.25, 0.25], ["Cm", "4b", 0.5, 0.5, 0.5], ["Hf", "4d", 0.75, 0.75, 0.75], ["O", "24g", 0.0037, 0.25, 0.25]], "relaxed_in": "r²SCAN+U (U = 2.5 eV on Fe)", "starting_structure": "a guess, made by putting other elements into another crystal's structure, with its cell estimated from like compounds, by learned potentials and a fit to DFT's volumes"}, "values": {"is_altermagnet": false, "largest_spin_moment_within_a_sphere_μB": 6.77}, "ground_state": {"method": "r²SCAN+U", "program": "dft", "energy_above_hull_meV_per_atom": 177, "magnetic_order": "antiferromagnetic"}, "notes_on_the_results": {"notes": ["In the calculated order, spins are opposed in 3/4 of the Cm–Fe pairs at 3.47 Å. The real crystal's pattern can be another.", "It isn't an altermagnet, since a translation takes one spin's atoms to the other's, which makes the two spins' bands the same at every k-point. None of the orders that were searched is one."]}}